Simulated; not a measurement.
{"formula": "AgAuV2S4", "space_group": "P-3m1", "property": "refractive index and optical absorption", "method": {"name": "r²SCAN by independent particles, moved to HSE06's gap, without excitons, local fields, phonons or spin–orbit coupling", "program": "dft", "known_error": "We have no test on magnets, and in our tests on 54 other crystals with direct gaps over 1.2 eV, it missed the refractive index measured below the gap by 3% on average."}, "notes": ["In a magnet one shift for all transitions is crude, and those within an ion's own shell, which colour many such crystals, are missing. Its magnetic order, with its orbitals, has less symmetry than the given structure, and so adds to any difference between polarisations. Domains, or warmth, would average that part out. If p, d or f levels of Au form a band edge, spin–orbit coupling mixes them, which can brighten a weak or forbidden transition, though not one that parity forbids, and can shrink the spread between polarisations.", "HSE06 can open a false gap in a magnetic chalcogenide, pnictide or intermetallic compound of V, Cr, Fe, Co or Ni that is really a metal, or make a real gap far too wide: in one of our tests three times the measured one.", "The onsets share the error of HSE06's gap. In our tests on 44 magnetic insulators of 3d metals, HSE06 missed the measured gap, mostly an edge of absorption, by 0.7 eV on average, and was usually too wide.", "The remaining notes are on the crystal's structure and ground state.", "r²SCAN can choose the wrong magnetic order, or give one to a crystal that really has none."], "caution": "Some of these results are doubtful; see the notes after them.", "values": {"refractive_index_at_long_wavelengths": 4.82, "electronic_permittivity": 23.2, "refractive_index_at_589_nm": 3.23, "refractive_index_at_589_nm_by_polarisation": {"across c": 3.19, "along c": 3.32}, "birefringence_at_long_wavelengths": 0.969, "birefringence_at_589_nm": 0.312, "abbe_number": null, "onset_of_direct_absorption_at_1_per_μm_eV": 0.25, "onset_above_band_gap_eV": 0.01, "onset_of_direct_absorption_at_10_per_μm_eV": 0.93, "direct_absorption_at_589_nm_per_μm": 35, "efficiency_of_an_ideal_solar_cell_0.5_μm_thick_by_direct_absorption_percent": 2.6}, "structure": {"cell": {"a": 3.25, "c": 15.154}, "sites": [["Ag", "1a", 0, 0, 0], ["Au", "1b", 0, 0, 0.5], ["V", "2d", "1/3", "2/3", 0.2524], ["S", "2c", 0, 0, 0.1581], ["S", "2c", 0, 0, 0.3465]], "relaxed_in": "r²SCAN", "starting_structure": "a calculated one from the Open Quantum Materials Database"}, "ground_state": {"method": "r²SCAN", "program": "dft", "energy_above_hull_meV_per_atom": 4, "magnetic_order": "antiferromagnetic"}, "notes_on_the_results": {"notes": ["Every transition is moved down by 0.06 eV, which makes the least direct gap 0.24 eV, as in HSE06. That is also its band gap.", "The transition across r²SCAN's least direct gap is weak: its Kane energy 2|p|²/m is 0.45 eV, as a mean over polarisations (0.67 across c and 0.00 along c). The first transition at that point whose mean Kane energy is 1 eV or more lies 2.63 eV higher.", "Some polarisation reaches 1 per μm at 0.24 eV, and at 0.49 eV all of them do, a spread of 0.25 eV. By axis, it is first reached at 0.24 eV across c and 0.49 eV along c.", "Up to 7 eV, the mean ε₂, smoothed by 0.1 eV, has peaks of 15 at 1.3 eV and 14 at 3.9 eV.", "Light of 589 nm lies above the direct gap, so the index there is the real part of a complex one, which we haven't tested and which can change fast with the wavelength. The mean index doesn't rise from 656 nm to 486, where it is 3.37 and 3.30, so it has no Abbe number.", "Sunlight (AM1.5G) offers 69.0 mA/cm² above the band gap of 0.24 eV, of which a film 500 nm thick on a mirror, with no reflection at its front, absorbs 68.6. With only the radiative loss of a perfect absorber with that gap, a film's efficiency would be 2.6%.", "The order of its spins splits polarisations that the given structure makes alike, so the spread of the onsets is unsure, and the birefringence may owe something to that order.", "The remaining notes are on the crystal's structure and ground state.", "In its magnetic order, a distortion strains the crystal by up to 0.5% and shifts atoms by up to 0.04 Å, which is averaged out in the structure that is given.", "Calculated moments can open a gap as narrow as this crystal's in one that is really a metal, as r²SCAN's do in TaSe₂, though a real gap may also be wider."]}, "run_times": {"this_property": ["HSE06 single point with band energies, 3 runs (16 atoms, 30 k-points, spin-polarised): from 46 s to 60 s (both of those: bands at 12 k-points) on 16 vCPUs (AMD EPYC), summing to 2.5 min.", "PBEsol+U single point, 4 runs (16 atoms, 15 k-points, spin-polarised): 16 to 55 s each on 4 vCPUs (AMD EPYC), summing to 2.1 min.", "PBEsol+U search for the lowest filling of the orbitals (16 atoms, 15 k-points, spin-polarised, light settings): 2.8 min on 4 vCPUs (AMD EPYC).", "PBEsol+U single point (16 atoms, 15 k-points, spin-polarised): 10 s on 4 vCPUs (AMD EPYC).", "r²SCAN single point with independent-particle optics (16 atoms, 486 k-points, 164 bands, k·p interpolation between the k-points, spin-polarised): 2.8 min on 16 vCPUs (AMD EPYC).", "r²SCAN single point with independent-particle optics (16 atoms, 486 k-points, 1 k-point for the optics, 40 empty bands, spin-polarised): 2.2 min on 16 vCPUs (AMD EPYC).", "Together these used 2.3 vCPU-hours."]}}